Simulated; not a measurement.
{"formula": "Rb2PbZnCl6", "space_group": "R-3", "property": "refractive index and optical absorption", "method": {"name": "r²SCAN with spin–orbit coupling, by independent particles, with the shift that would give HSE06's gap without the coupling, and without excitons, local fields or phonons", "program": "dft", "known_error": "In our tests it missed 15 measured gaps of compounds of Tl, Pb or Bi by 0.4 eV on average, mostly too low, and eight refractive indices were 4% too high."}, "notes": ["Each transition is smeared by 0.1 eV, which limits how well an onset is placed.", "In our tests on five halides of Tl or Pb, HSE06's gap with the coupling was 0.4 to 1.0 eV narrower than the measured one.", "The remaining notes are on the crystal's structure and ground state.", "Without spin–orbit coupling, the gap in r²SCAN+rVV10 of a halide of Tl or Pb is typically about 10% too narrow.", "With spin–orbit coupling a gap in r²SCAN+rVV10 is usually too narrow, so it needn't be nearer the real one than the gap without."], "values": {"refractive_index_at_long_wavelengths": 1.87, "electronic_permittivity": 3.49, "refractive_index_at_589_nm": 1.93, "refractive_index_at_589_nm_by_polarisation": {"across c": 1.94, "along c": 1.91}, "birefringence_at_long_wavelengths": 0.027, "birefringence_at_589_nm": 0.031, "abbe_number": 19, "onset_of_direct_absorption_at_1_per_μm_eV": 4.2, "onset_above_band_gap_eV": 0.68, "onset_of_direct_absorption_at_10_per_μm_eV": 4.2, "direct_absorption_at_589_nm_per_μm": 0, "efficiency_of_an_ideal_solar_cell_0.5_μm_thick_by_direct_absorption_percent": 0.0}, "structure": {"cell": {"a": 7.461, "c": 17.59}, "sites": [["Rb", "6c", 0, 0, 0.2535], ["Pb", "3a", 0, 0, 0], ["Zn", "3b", 0, 0, 0.5], ["Cl", "18f", 0.0285, 0.4553, 0.2459]], "relaxed_in": "r²SCAN+rVV10", "starting_structure": "a calculated one from the Alexandria database"}, "ground_state": {"method": "r²SCAN+rVV10", "program": "dft", "energy_above_hull_meV_per_atom": 52, "magnetic_order": "none"}, "notes_on_the_results": {"notes": ["Every transition is moved up by 0.58 eV, which without the coupling would make the least direct gap 4.51 eV, as in HSE06. The coupling narrows r²SCAN's least direct gap by 0.31 eV, to 3.62 eV, which the shift makes 4.20 eV. It narrows r²SCAN's band gap by 0.28 eV, and the same change turns the 3.80 eV in HSE06 into 3.52 eV.", "Up to 11 eV, the mean ε₂, smoothed by 0.1 eV, has peaks of 4.0 at 4.3 eV, 4.3 at 5.4 eV, 3.7 at 6.6 eV and 5.1 at 10.0 eV.", "Without the coupling, by the same functional and shift, absorption would reach 1 per μm at 4.51 eV, which is 0.71 eV above its band gap of 3.80 eV; the index at 589 nm would be 1.90; the Abbe number would be 23.0; a film's efficiency would be 0.0%."]}, "run_times": {"this_property": ["r²SCAN single point, 2 runs (10 atoms): 12 s (50 k-points) and 13 s (5×5×5 k-mesh) on 4 vCPUs (Intel Xeon).", "r²SCAN single point with band energies, 4 runs (10 atoms, 50 k-points): from 9 s (bands at 15 k-points) to 23 s (bands at 42 k-points) on 4 vCPUs (Intel Xeon), summing to 55 s.", "HSE06 single point with band energies (10 atoms, 3×3×3 k-mesh, bands at 4 k-points): 21 s on 16 vCPUs (Intel Xeon).", "r²SCAN+SOC single point with band energies (10 atoms, 50 k-points, with a search for the band edges over many further k-points): 13 s on 16 vCPUs (Intel Xeon).", "r²SCAN+SOC single point with independent-particle optics (10 atoms, 4×4×4 k-mesh, 12×12×12 k-mesh for the optics, 188 bands): 4.2 min on 16 vCPUs (Intel Xeon).", "r²SCAN single point with independent-particle optics (10 atoms, 4×4×4 k-mesh, 12×12×12 k-mesh for the optics, 94 bands): 58 s on 16 vCPUs (Intel Xeon).", "r²SCAN single point with independent-particle optics (10 atoms, 4×4×4 k-mesh, 94 bands, k·p interpolation between the k-points): 40 s on 4 vCPUs (Intel Xeon).", "Together these used 99 vCPU-minutes."]}}